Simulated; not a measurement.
{"formula": "RbYFeBr6", "space_group": "C2", "property": "altermagnetism and spin splitting", "method": {"name": "r²SCAN+U+rVV10 (U = 2.5 eV on Fe)", "program": "dft", "known_error": "Its classing of a given order agreed with a second analysis for all 137 antiferromagnets in our tests, so it is as sure as the calculated order and structure."}, "notes": ["These values belong to the calculated collinear order, which may well not be the real one, and another order would have others.", "In the calculated order, spins are opposed in half of the Fe–Fe pairs at 7.02 Å and in all at 7.04 Å. The real crystal's pattern can be another.", "The remaining notes are on the crystal's structure and ground state.", "The crystal's structure is within 0.1 Å of space group P312.", "In our tests on five chlorides and bromides, the gap in r²SCAN with a U was up to 1.5 eV too narrow.", "r²SCAN+U+rVV10 can choose the wrong magnetic order, or give one to a crystal that really has none.", "With a U, an order of the d orbitals can distort a crystal far more than it really does."], "caution": "The crystal's structure or ground state is in some doubt; see the notes after the results.", "values": {"is_altermagnet": false, "largest_spin_moment_within_a_sphere_μB": 3.66}, "structure": {"cell": {"a": 7.044, "b": 12.151, "c": 7.396, "beta": 90.39}, "sites": [["Rb", "2a", 0, 0, 0], ["Y", "2b", 0, 0.3316, 0.5], ["Fe", "2b", 0, 0.6673, 0.5], ["Br", "4c", 0.1297, 0.508, 0.7105], ["Br", "4c", 0.173, 0.8123, 0.7097], ["Br", "4c", 0.1971, 0.1828, 0.716]], "relaxed_in": "r²SCAN+U+rVV10 (U = 2.5 eV on Fe)", "starting_structure": "a calculated one from the Alexandria database"}, "ground_state": {"method": "r²SCAN+U+rVV10", "program": "dft", "energy_above_hull_meV_per_atom": 36, "magnetic_order": "antiferromagnetic", "kind_of_order_is_decided_in_this_method": false}, "notes_on_the_results": {"notes": ["It isn't an altermagnet, since a translation takes one spin's atoms to the other's, which makes the two spins' bands the same at every k-point. None of the orders that were searched is one.", "The remaining notes are on the crystal's structure and ground state.", "The crystal's relaxation began in space group P312 with 9 atoms in the primitive cell, and didn't keep that symmetry.", "The magnetic order is undecided, since the lowest states are too close to rank with confidence. The spins lie 7.0 Å or more apart and hardly couple, so they would be paramagnetic at all but the lowest temperatures.", "The gap depends on the order: in r²SCAN+U+rVV10 and on the same k-points, another state, with a net moment of 4.0 μB per formula unit, has a gap that is 0.08 eV narrower."]}}